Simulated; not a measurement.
{"formula": "CuP2S6", "space_group": "C2/c", "property": "electric field gradients and quadrupole couplings", "method": {"name": "r²SCAN", "program": "dft", "known_error": "In our tests on 74 crystals, none a known magnet or with a U, 83 quadrupole couplings lay typically 10% from the measured ones, but small ones can be far off, and in four salts with nearly degenerate d orbitals Fe's Mössbauer splittings were mostly 1.6 to 3 times too large."}, "notes": ["The gradients are for atoms at rest. Vzz is the tensor's principal value of largest size. A coupling is the size of eQVzz/h, for the isotope's tabulated quadrupole moment Q (Stone, IAEA, INDC(NDS)-0833, 2021). A site's number counts its element's sites in the structure's order.", "The gradients are those of the magnetic state, whose order, uneven filling of the orbitals or slight distortion can give a site a gradient or an asymmetry that the structure's symmetry forbids. Where it makes a site's atoms differ, the largest is given. An NQR line leaves out the hyperfine field of that order, which would split it."], "caution": "Some of these results are doubtful; see the notes after them.", "values": {"sites": {"Cu": {"Vzz_1e21_V_per_m2": 4.69, "asymmetry": 0.05, "Vzz_axis": "at 70° to its shortest bond (to S)", "isotope": "63Cu", "quadrupole_coupling_size_MHz": 25.0, "highest_NQR_line_MHz": 12.5}, "P": {"Vzz_1e21_V_per_m2": -3.59, "asymmetry": 0.75}, "S1": {"Vzz_1e21_V_per_m2": 16.5, "asymmetry": 0.46, "isotope": "33S", "quadrupole_coupling_size_MHz": 27.6, "highest_NQR_line_MHz": 14.3}, "S2": {"Vzz_1e21_V_per_m2": 17.8, "asymmetry": 0.25, "isotope": "33S", "quadrupole_coupling_size_MHz": 29.9, "highest_NQR_line_MHz": 15.1}, "S3": {"Vzz_1e21_V_per_m2": -20.1, "asymmetry": 0.72, "isotope": "33S", "quadrupole_coupling_size_MHz": 33.7, "highest_NQR_line_MHz": 18.2}}}, "structure": {"cell": {"a": 12.153, "b": 12.452, "c": 5.643, "beta": 116.14}, "sites": [["Cu", "4e", 0, 0.21, 0.25], ["P", "8f", 0.2196, 0.4154, 0.298], ["S", "8f", 0.1002, 0.0934, 0.5946], ["S", "8f", 0.13, 0.2845, 0.1049], ["S", "8f", 0.154, 0.4372, 0.5874]], "relaxed_in": "r²SCAN", "starting_structure": "a calculated one from the Alexandria database"}, "ground_state": {"method": "r²SCAN", "program": "dft", "energy_above_hull_meV_per_atom": 89, "magnetic_order": "antiferromagnetic", "kind_of_order_is_decided_in_this_method": false}, "notes_on_the_results": {"notes": ["By Löwdin's projections, Cu's d orbitals hold 9.63 electrons, and dxy + dx²−y² − (dxz + dyz)/2 − dz² is +0.11, with z along the axis of Vzz. These counts move charge from anions to cations, so they compare only between sites with like neighbours, and to about 0.03 electron. A positive imbalance makes Vzz more positive, but uneven p orbitals, which aren't counted, often outweigh it.", "At P, S1, S2 and S3, a coarser mesh of k-points may change the gradient by up to a quarter, or by 0.04 × 10²¹ V/m² where it is small.", "The remaining notes are on the crystal's structure and ground state.", "The magnetic order is undecided, since the lowest states are too close to rank with confidence. DFT often gives a metal weak moments that the real one lacks, so this one's may not be real."]}, "run_times": {"this_property": ["r²SCAN single point with electric field gradients, 2 runs (36 atoms, spin-polarised): 79 s (72 k-points) and 2.2 min (144 k-points) on 16 vCPUs (AMD EPYC).", "r²SCAN single point (36 atoms, 144 k-points, spin-polarised): 3.8 min on 16 vCPUs (AMD EPYC).", "Together these used 2.0 vCPU-hours."]}}